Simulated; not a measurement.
{"formula": "Cs2SrPbF6", "space_group": "Fm-3m", "property": "orbital make-up of the electronic states", "method": {"name": "r²SCAN, with Löwdin's projections of the states", "program": "our DFT code", "known_error": "In our tests on 61 crystals, our DFT code and VASP agreed within 0.05 eV on a centre and 1 point on a share nine times in ten, but another choice of orbitals often changes a share by 10 to 60% of itself, and typically moves a centre by 0.1 eV, or by 0.3 for an early metal's d and 0.7 for a metal's p."}, "notes": ["Our DFT code projects the states on free atoms' orbitals, made orthogonal by Löwdin's method, and our own script averages over energy, so counts and shares are approximate.", "A shell's centre is the mean energy of the middle 80% of its filled states, over all its element's atoms, and its marks are the means around their 10% and 90% points. Its count includes its share of the bonds, so a formally empty shell has one too.", "What a shell has below the lowest energy that is counted, as in the 2s bands of N, O and F, is left out, so its count can be short.", "Energies are from the valence-band top, and states are counted down to −12 eV, or −17 for Cs 5p and Pb 6s. A shell may have gaps between its marks, so its centre is a mean and needn't be a level. Weight in a distant band can pull a mark far out, and the centre too.", "The shares of the highest filled and the lowest empty state are means over any states that are degenerate with them. Those within 0.3 eV can differ, since a flatter band nearby can outweigh that state.", "The empty d shell of Sr is projected on for the shares, and not for the counts.", "The empty d shell of Cs isn't projected on, so the other atoms' shares take in part of that weight.", "The d shell of Sr is wide enough to take in part of the neighbours' states, so its weight in the filled states can be too high.", "These states are calculated without spin–orbit coupling, which would split Cs 5p and Pb 6p.", "The remaining notes are on the crystal's structure and ground state.", "Without spin–orbit coupling, the gap in r²SCAN of a halide of Tl or Pb is typically about 10% too narrow.", "With spin–orbit coupling a gap in r²SCAN is usually too narrow, so it needn't be nearer the real one than the gap without."], "caution": "Some of these results are doubtful; see the notes after them.", "values": {"filled_shells": {"Cs 5p": {"electrons_per_atom": 5.9, "centre_eV": -6.89, "lower_mark_eV": -7.0, "upper_mark_eV": -6.7}, "Pb 6s": {"electrons_per_atom": 1.9, "centre_eV": -4.39, "lower_mark_eV": -6.8, "upper_mark_eV": -0.2}, "Pb 6p": {"electrons_per_atom": 0.7, "centre_eV": -3.43, "lower_mark_eV": -5.2, "upper_mark_eV": -3.0}, "F 2p": {"electrons_per_atom": 5.7, "centre_eV": -2.59, "lower_mark_eV": -3.5, "upper_mark_eV": -2.1}}, "shares_within_0.3_eV_of_the_valence_band_top_percent": {"F 2p": 61, "Pb 6s": 32, "Sr 4d": 2, "the rest": 5}, "shares_within_0.3_eV_of_the_conduction_band_bottom_percent": {"Pb 6p": 46, "F 2p": 6, "Sr 4d": 3, "Pb 6s": 1, "the rest": 44}, "shares_of_the_highest_filled_state_percent": {"F 2p": 64, "Pb 6s": 32, "the rest": 5}, "shares_of_the_lowest_empty_state_percent": {"Pb 6p": 44, "F 2p": 6, "Sr 4d": 5, "Pb 6s": 2, "the rest": 44}}, "structure": {"cell": {"a": 9.601}, "sites": [["Cs", "8c", 0.25, 0.25, 0.25], ["Sr", "4a", 0, 0, 0], ["Pb", "4b", 0.5, 0.5, 0.5], ["F", "24e", 0.2477, 0, 0]], "relaxed_in": "r²SCAN", "starting_structure": "a calculated one from the Alexandria database"}, "ground_state": {"method": "r²SCAN", "program": "our DFT code", "energy_above_hull_meV_per_atom": 18, "magnetic_order": "none"}, "notes_on_the_results": {"notes": ["The highest energy at which Cs 5p holds most of the states is −6.66 eV, and the next band begins 0.05 eV above that.", "The rest of the states lies in shells that aren't named, such as most elements' outer s, or in no orbital, as between the atoms. At the conduction-band bottom it is so large that the named shells are a poor description. Most metals' empty p shells aren't projected on, so their neighbours' counts and shares take in part of that weight."]}, "run_times": {"this_property": ["Our DFT code, r²SCAN single point with density of states, 2 runs (10 atoms, 5×5×5 k-mesh, 10×10×10 k-mesh for the density of states): 7 to 13 s each on 16 vCPUs (Intel Xeon).", "Of these, the runs added for the analysis of the shells (methods run: r²SCAN) used 1.9 vCPU-minutes.", "Of these, the runs added for the analysis of the band edges (methods run: r²SCAN) used 3.5 vCPU-minutes.", "A calculation may also rest on runs that weren't added for it."]}}